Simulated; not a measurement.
{"formula": "Sc5CoGa2", "space_group": "Pbam", "property": "Bader charges", "method": {"name": "r²SCAN, with Bader's analysis of the density", "program": "our DFT code", "known_error": "In our tests on over 100 crystals, our DFT code's and VASP's mean charges of an element differed by 0.01 e in the median, and by about 0.3 e at most, in perchlorates, where our DFT code's match a calculation with all the electrons."}, "notes": ["Sites are numbered by element in the order of the structure's list, and are given only where an element's atoms differ by 0.05 e or more.", "A Bader charge is not an oxidation state: in a salt it's usually smaller, and in an alloy it also counts how the atoms share the space.", "Our own script averages the atoms' charges, and gives any maximum of the density on a bond between two like atoms of a non-metal or metalloid to those atoms.", "Electrons between the atoms, as in an electride, count as an atom's unless the density has a maximum there.", "The remaining notes are on the crystal's structure and ground state.", "r²SCAN puts the magnetic metals Cr, Fe and Co too low in energy beside many of their compounds, so one that has been made can seem unstable, most of all where that element is among its competing phases.", "r²SCAN can give a metal moments that are too large, or that the real one lacks, and can choose the wrong order."], "caution": "The crystal's structure or ground state is in some doubt; see the notes after the results.", "structure": {"cell": {"a": 6.08, "b": 11.428, "c": 4.486}, "sites": [["Sc", "2a", 0, 0, 0], ["Sc", "4g", 0.1218, 0.2814, 0], ["Sc", "4h", 0.1727, 0.5955, 0.5], ["Co", "2c", 0, 0.5, 0], ["Ga", "4h", 0.1302, 0.8498, 0.5]], "relaxed_in": "r²SCAN", "starting_structure": "a calculated one from the Alexandria database"}, "values": {"mean_charges_e": {"Sc": 1.33, "Co": -2.47, "Ga": -2.08}, "charges_of_unlike_sites_e": {"Sc1": 1.38, "Sc2": 1.3, "Sc3": 1.33}, "mean_basin_volumes_Å3": {"Sc": 13.0, "Co": 29.6, "Ga": 30.6}}, "ground_state": {"method": "r²SCAN", "program": "our DFT code", "energy_above_hull_meV_per_atom": 58, "magnetic_order": "antiferromagnetic", "kind_of_order_is_decided_in_this_method": false}, "notes_on_the_results": {"notes": ["The remaining notes are on the crystal's structure and ground state.", "The magnetic order is undecided, since the lowest states are too close to rank with confidence."]}, "run_times": {"this_property": ["Our DFT code, r²SCAN single point with Bader charges (16 atoms, 288 k-points, spin-polarised): 1.8 min on 16 vCPUs (AMD EPYC)."]}}